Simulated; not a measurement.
{"material": "amorphous SiO₂/largely crystalline HfO₂ with an oxide layer of 50% Sc and 50% Y", "family": "dipole layers between amorphous silica and largely crystalline hafnia", "design": {"dopant": "Y", "codopant": "Sc", "share": 50}, "added_cations_1e14_per_cm2": {"Sc": 3.63, "Y": 3.63}, "method": "Learned potentials made this structure. NEP89 quenched the two films, and PET-MAD relaxed them, and then, with every mass set to 25 u, melted the middle of the stack at 5000 K, held it at 3200 K for 4.5 ps, cooled it to 1400 K in 9 ps and then to 100 K, and relaxed it. r²SCAN at 500 eV (PAW, Γ point, dipole correction) then relaxed it for up to 12 steps, towards 0.12 eV/Å. Atoms tagged 0 stayed where the potentials put them, and those tagged 2 moved as one body. The undoped stacks' and crystalline oxides' values were calculated beforehand in the DFT code, with the same PAW files. A threshold shift is the vacuum step of a blank, which is the same stack with a layer of HfO₂, less this stack's.", "check_against_measurements": "This method missed its check: for six elements, differences between mean shifts were 0.32 V off, where 0.25 was allowed and predicting no change gives 0.44. That supports a large change's direction, and not its size. The other quantities are unchecked. Measured with Sc alone, in other stacks: −0.05 V for a whole film of its oxide, with fixed charge taken out (Adachi et al., ECS Transactions 11(4), 157, 2007). Measured with Y alone, in other stacks: −0.14 V for 0.1 nm of its oxide, and −0.22 V for 0.7 nm (Zheng et al., IEEE Transactions on Electron Devices, 2022).", "limits": "There is no silicon channel, gate metal or fixed charge, and the layer was put at the interface by hand. The potentials have no explicit long-range electrostatics. PET-MAD's energies favour large dipoles more than r²SCAN's do, so it probably exaggerates differences between layers. The slab's free faces can set its gap. The melt's height is fixed by an assumed volume for each oxide, which the added thickness mostly repeats.", "note": "This is one small glass. Its step scatters from glass to glass by 0.6 to 1.2 V, depending on the layer, so only the mean of many is a prediction. A state's shares are as the DFT code divides it among the atoms, and another division would give other shares.", "zero_of_the_shifts": "The blank only adds HfO₂ to HfO₂, which should shift nothing, yet its vacuum step lies 0.26 ± 0.05 V from that of the stack with no layer, for an unknown cause. So the zero of these shifts is unsure by about that much, and those from the blank were mostly more negative than the measured ones.", "threshold_shift_of_all_cells_V": {"mean": -0.287, "standard_error": 0.081, "cells": 128, "mean_from_the_stack_with_no_layer": -0.023}, "r2SCAN": {"vacuum_step_hafnia_less_silica_eV": -1.167, "slab_gap_eV": 4.31, "highest_filled_state_shares": {"O": 0.95, "Si": 0.0, "Hf": 0.02, "Y": 0.02, "Sc": 0.01}, "lowest_empty_state_shares": {"O": 0.39, "Si": 0.0, "Hf": 0.6, "Y": 0.0, "Sc": 0.0}, "threshold_shift_V": -0.674, "largest_force_left_eV_per_angstrom": 0.072, "dopants": {"Sc": {"effective_coordination_number": 4.68, "oxygen_bond_angstrom": 2.065, "share_of_its_oxygens_on_Si": 0.18, "share_of_its_oxygens_on_Hf": 0.65}, "Y": {"effective_coordination_number": 5.88, "oxygen_bond_angstrom": 2.306, "share_of_its_oxygens_on_Si": 0.28, "share_of_its_oxygens_on_Hf": 0.64}}, "Si_O_Si_bridges": 42, "oxygens_on_one_Si": 12, "O_O_bonds": 0}, "structure_from_the_learned_potentials": {"cell_angstrom": [10.5, 10.5, 29.0], "elements": "O Si O Si O O Si Si O Si O Si O O O O Si O O O O Si Si O O O Si O O O O O Si O O O O Si O O O O Si O O Si Si Si O O O Si O O Si O O O O O O Si Si O O O O O Si Si Si Si O Hf O O Hf O O O Hf Hf O O O Hf O Hf O Hf O O Hf O O O O Hf O O O O O Hf Hf O O Hf Hf O O Hf Hf O Hf O O Hf O O O O O O O O Hf O Hf O Hf O O O O O O Hf O O O Hf Hf Hf Y Sc O O O Y Sc O Sc O O O O O Y O Y O O Sc", "tags": "00111000011111000101011110011001010101110110101111110011011000000000001111222222211212111121222212111111212122222222212111122221112212121111211111111111111111111111", "positions_angstrom": [[10.264, 2.8, 5.392], [2.263, 7.018, 6.936], [5.449, 5.408, 14.898], [9.286, 6.5, 16.86], [3.733, 6.623, 10.705], [3.798, 2.827, 8.181], [10.419, 5.594, 7.431], [8.931, 3.667, 5.9], [3.517, 6.931, 5.933], [4.588, 6.16, 13.721], [4.71, 1.275, 10.178], [3.754, 2.594, 9.794], [5.057, 5.326, 12.388], [3.939, 9.131, 9.799], [2.628, 7.058, 8.516], [5.298, 7.05, 7.757], [6.586, 6.3, 8.349], [7.9, 5.69, 16.739], [7.691, 7.498, 8.414], [8.936, 6.941, 10.7], [1.378, 5.684, 6.753], [9.074, 2.122, 11.431], [6.802, 8.082, 13.844], [8.648, 0.54, 11.724], [9.051, 2.424, 9.836], [4.754, 1.205, 6.239], [3.985, 2.627, 6.576], [6.211, 9.907, 10.887], [0.86, 0.256, 10.985], [5.816, 10.239, 8.21], [1.142, 0.468, 6.022], [5.27, 7.676, 13.497], [9.658, 3.0, 8.462], [0.65, 10.135, 16.308], [2.437, 2.69, 6.028], [0.061, 2.471, 11.993], [10.167, 6.987, 8.208], [9.228, 7.29, 12.264], [2.366, 2.327, 10.589], [7.212, 9.641, 13.375], [7.506, 3.908, 5.114], [1.576, 8.319, 10.484], [5.183, 10.172, 9.732], [3.308, 9.922, 7.332], [9.655, 8.839, 12.716], [5.055, 7.336, 6.169], [0.653, 9.556, 9.937], [9.09, 7.64, 9.254], [6.145, 5.799, 9.849], [7.794, 2.746, 12.217], [9.598, 9.117, 9.689], [1.459, 1.574, 11.763], [1.452, 8.335, 6.428], [1.031, 9.946, 8.428], [3.003, 7.804, 9.891], [1.381, 4.767, 15.81], [5.306, 8.948, 5.946], [2.171, 1.34, 13.18], [7.82, 7.083, 13.053], [5.923, 6.235, 5.304], [10.247, 4.506, 8.614], [1.723, 9.815, 7.006], [6.281, 4.722, 5.875], [6.855, 5.044, 7.364], [4.933, 3.802, 5.947], [8.547, 2.899, 7.283], [9.44, 5.187, 6.21], [0.447, 2.175, 7.876], [0.943, 2.064, 6.307], [4.836, 10.209, 6.904], [8.785, 10.144, 13.096], [4.854, 5.448, 10.799], [4.229, 7.394, 16.433], [0.75, 9.354, 18.186], [0.676, 6.347, 23.823], [0.671, 8.788, 23.884], [9.425, 2.4, 23.461], [2.422, 6.396, 21.864], [4.171, 6.346, 23.821], [2.423, 1.148, 21.88], [2.422, 7.642, 23.453], [6.019, 6.524, 16.41], [6.035, 1.818, 14.277], [9.422, 9.121, 22.071], [4.193, 0.076, 16.039], [5.925, 2.4, 23.462], [9.79, 2.772, 18.503], [5.928, 1.295, 19.729], [7.771, 7.774, 20.072], [2.329, 6.583, 19.633], [5.919, 6.4, 21.863], [2.103, 2.84, 18.824], [0.675, 4.983, 22.346], [2.423, 3.866, 22.064], [7.674, 8.789, 23.886], [0.673, 3.545, 23.88], [7.677, 10.435, 20.238], [9.422, 7.644, 23.454], [6.136, 10.488, 18.108], [1.957, 7.801, 17.703], [7.736, 5.25, 20.036], [10.026, 5.474, 17.944], [4.147, 5.176, 20.2], [9.51, 6.551, 19.821], [4.173, 10.235, 22.362], [0.651, 0.274, 20.109], [9.426, 6.396, 21.867], [0.879, 3.823, 17.601], [7.674, 10.236, 22.364], [5.924, 3.871, 22.067], [7.674, 1.103, 23.839], [2.423, 2.398, 23.462], [0.673, 10.235, 22.363], [9.427, 3.866, 22.062], [7.676, 4.983, 22.343], [0.676, 1.101, 23.839], [4.171, 8.787, 23.882], [9.289, 1.314, 19.795], [4.174, 1.101, 23.838], [4.247, 2.449, 19.973], [4.064, 7.647, 19.614], [9.205, 7.844, 17.814], [2.575, 5.259, 18.014], [5.924, 9.125, 22.074], [7.676, 3.545, 23.877], [5.924, 1.152, 21.88], [5.922, 7.643, 23.453], [9.271, 10.467, 18.187], [7.656, 9.129, 18.636], [0.581, 7.884, 19.799], [4.173, 4.982, 22.345], [2.422, 9.121, 22.071], [5.847, 2.629, 18.088], [9.424, 1.147, 21.881], [10.118, 6.758, 15.522], [7.671, 6.348, 23.817], [6.198, 7.823, 18.111], [4.082, 3.746, 18.414], [0.674, 5.303, 20.251], [4.257, 10.455, 20.217], [4.172, 3.544, 23.878], [0.137, 5.245, 14.315], [2.611, 1.16, 19.827], [5.807, 6.522, 19.739], [7.719, 3.814, 18.187], [7.9, 2.62, 14.408], [9.158, 4.119, 14.496], [9.114, 0.696, 14.3], [4.41, 3.935, 10.39], [6.181, 1.09, 12.211], [2.521, 6.47, 16.193], [2.437, 10.434, 18.256], [5.494, 1.551, 16.289], [3.037, 6.242, 14.166], [10.421, 6.319, 12.689], [7.035, 7.998, 15.435], [3.758, 2.71, 16.609], [7.881, 2.192, 16.366], [4.226, 9.126, 17.8], [0.651, 2.321, 16.264], [2.366, 1.12, 15.482], [7.624, 2.426, 19.939], [5.625, 5.236, 18.079], [9.665, 1.033, 16.358]]}, "structure_after_r2SCAN": {"cell_angstrom": [10.5, 10.5, 29.0], "elements": "O Si O Si O O Si Si O Si O Si O O O O Si O O O O Si Si O O O Si O O O O O Si O O O O Si O O O O Si O O Si Si Si O O O Si O O Si O O O O O O Si Si O O O O O Si Si Si Si O Hf O O Hf O O O Hf Hf O O O Hf O Hf O Hf O O Hf O O O O Hf O O O O O Hf Hf O O Hf Hf O O Hf Hf O Hf O O Hf O O O O O O O O Hf O Hf O Hf O O O O O O Hf O O O Hf Hf Hf Y Sc O O O Y Sc O Sc O O O O O Y O Y O O Sc", "tags": "00111000011111000101011110011001010101110110101111110011011000000000001111222222211212111121222212111111212122222222212111122221112212121111211111111111111111111111", "positions_angstrom": [[10.264, 2.8, 5.392], [2.263, 7.018, 6.936], [5.734, 5.214, 14.752], [9.75, 6.222, 16.631], [3.78, 6.596, 10.698], [3.798, 2.827, 8.181], [10.419, 5.594, 7.431], [8.931, 3.667, 5.9], [3.517, 6.931, 5.933], [4.844, 6.039, 13.653], [4.79, 1.265, 10.161], [3.817, 2.563, 9.778], [5.248, 5.25, 12.295], [3.969, 9.116, 9.809], [2.628, 7.058, 8.516], [5.298, 7.05, 7.757], [6.586, 6.3, 8.349], [8.346, 5.451, 16.453], [7.691, 7.498, 8.414], [9.009, 6.847, 10.66], [1.378, 5.684, 6.753], [9.236, 2.066, 11.406], [7.057, 7.973, 13.799], [8.776, 0.483, 11.654], [9.113, 2.383, 9.829], [4.754, 1.205, 6.239], [3.985, 2.627, 6.576], [6.266, 9.868, 10.878], [0.93, 0.194, 10.979], [5.816, 10.239, 8.21], [1.142, 0.468, 6.022], [5.522, 7.556, 13.473], [9.658, 3.0, 8.462], [1.053, 9.84, 16.106], [2.437, 2.69, 6.028], [0.221, 2.408, 11.967], [10.167, 6.987, 8.208], [9.437, 7.143, 12.205], [2.433, 2.263, 10.547], [7.447, 9.513, 13.297], [7.506, 3.908, 5.114], [1.604, 8.274, 10.479], [5.222, 10.153, 9.742], [3.308, 9.922, 7.332], [9.858, 8.718, 12.571], [5.055, 7.336, 6.169], [0.679, 9.505, 9.93], [9.095, 7.618, 9.253], [6.188, 5.777, 9.827], [7.999, 2.714, 12.215], [9.618, 9.083, 9.701], [1.596, 1.483, 11.733], [1.452, 8.335, 6.428], [1.031, 9.946, 8.428], [3.04, 7.782, 9.892], [1.83, 4.469, 15.658], [5.306, 8.948, 5.946], [2.38, 1.224, 13.1], [8.071, 6.937, 13.06], [5.923, 6.235, 5.304], [10.247, 4.506, 8.614], [1.723, 9.815, 7.006], [6.281, 4.722, 5.875], [6.855, 5.044, 7.364], [4.933, 3.802, 5.947], [8.547, 2.899, 7.283], [9.44, 5.187, 6.21], [0.447, 2.175, 7.876], [0.943, 2.064, 6.307], [4.836, 10.209, 6.904], [8.997, 10.02, 12.972], [4.901, 5.419, 10.751], [4.617, 7.108, 16.296], [1.183, 9.112, 17.991], [1.146, 6.028, 23.606], [1.141, 8.47, 23.667], [9.895, 2.082, 23.245], [2.892, 6.078, 21.647], [4.641, 6.027, 23.604], [2.893, 0.83, 21.663], [2.892, 7.324, 23.236], [6.427, 6.268, 16.261], [6.425, 1.693, 14.231], [9.892, 8.802, 21.854], [4.644, -0.235, 15.838], [6.395, 2.082, 23.245], [10.256, 2.521, 18.371], [6.392, 1.007, 19.523], [8.251, 7.5, 19.858], [2.766, 6.318, 19.454], [6.389, 6.082, 21.646], [2.562, 2.583, 18.675], [1.145, 4.665, 22.129], [2.893, 3.548, 21.848], [8.143, 8.47, 23.669], [1.143, 3.227, 23.664], [8.134, 10.134, 20.021], [9.892, 7.326, 23.238], [6.596, 10.224, 17.88], [2.406, 7.566, 17.57], [8.188, 4.965, 19.841], [10.441, 5.19, 17.74], [4.634, 4.865, 20.001], [9.96, 6.268, 19.612], [4.643, 9.917, 22.145], [1.113, -0.035, 19.886], [9.896, 6.078, 21.65], [1.329, 3.546, 17.443], [8.144, 9.918, 22.148], [6.394, 3.553, 21.85], [8.144, 0.785, 23.622], [2.893, 2.08, 23.245], [1.143, 9.917, 22.146], [9.897, 3.548, 21.846], [8.146, 4.664, 22.127], [1.146, 0.783, 23.622], [4.641, 8.468, 23.666], [9.744, 1.027, 19.593], [4.644, 0.782, 23.621], [4.707, 2.144, 19.791], [4.508, 7.344, 19.448], [9.648, 7.57, 17.578], [3.027, 5.002, 17.848], [6.394, 8.806, 21.858], [8.146, 3.227, 23.66], [6.394, 0.834, 21.663], [6.392, 7.324, 23.236], [9.712, 10.203, 17.974], [8.104, 8.84, 18.41], [1.007, 7.603, 19.61], [4.643, 4.664, 22.128], [2.892, 8.803, 21.854], [6.304, 2.372, 17.926], [9.894, 0.829, 21.664], [10.685, 6.491, 15.36], [8.141, 6.03, 23.6], [6.615, 7.546, 17.959], [4.536, 3.46, 18.248], [1.136, 5.005, 20.03], [4.709, 10.148, 19.973], [4.642, 3.225, 23.661], [0.707, 5.025, 14.075], [3.07, 0.879, 19.612], [6.256, 6.227, 19.548], [8.185, 3.549, 18.017], [8.296, 2.553, 14.346], [9.735, 3.91, 14.358], [9.425, 0.548, 14.154], [4.421, 3.928, 10.351], [6.393, 1.063, 12.179], [2.877, 6.222, 16.091], [2.869, 10.217, 17.988], [5.913, 1.248, 16.166], [3.269, 6.071, 14.029], [10.654, 6.18, 12.555], [7.332, 7.887, 15.383], [4.177, 2.381, 16.49], [8.366, 2.015, 16.244], [4.656, 8.855, 17.632], [1.098, 2.017, 16.155], [2.784, 0.808, 15.376], [8.083, 2.13, 19.743], [6.096, 4.959, 17.879], [10.084, 0.772, 16.155]]}, "run_times": ["melt and quench of 2 cells with the learned potential PET-MAD, 64 runs (164 atoms): 2,066 to 5,312 s each on 4 vCPUs (AMD EPYC, Intel Xeon).", "r²SCAN relaxation, 128 runs (164 atoms): 88 to 698 s each on 16 vCPUs (AMD EPYC, Intel Xeon).", "HSE06 single point, 4 runs (164 atoms): 453 to 908 s each on 16 vCPUs (AMD EPYC, Intel Xeon)."]}